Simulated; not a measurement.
{"formula": "BeAl2O4", "space_group": "Pnma", "property": "an error bar on a formation energy", "method": {"name": "BEEF-vdW's ensemble, starting from the crystal as relaxed in r²SCAN", "program": "VASP 6.6.1", "settings": {"compare": "elements"}, "run_in": "BEEF-vdW", "as_run": ["Energies in BEEF-vdW, by VASP. Each spread is one standard deviation over its ensemble of functionals, with the structures and densities held.", "The crystal was relaxed again in BEEF-vdW, and its volume grew by 3.5%."], "by_quantity": ["formation energy: BEEF-vdW, with its ensemble's spread"], "in_general": "The crystal, its elements and competing phases are relaxed in BEEF-vdW, a trained functional with an ensemble of variants (Wellendorff et al., 2012). Of our 124 nonmagnetic compounds, 65% had a measured enthalpy within one spread. BEEF-vdW's formation enthalpies were 0.18 eV per atom too shallow for insulators, 0.12 for carbides, nitrides and borides, and about right for intermetallics. The spread misses errors that all variants share, as in NiO. VASP gives the energies, their parts, forces and stresses, and ASE makes the ensemble's members from the parts. Our own scripts step the structures to their minima, take differences between phases, and work out the members' spread and shares."}, "notes": ["Energies in BEEF-vdW, by VASP. Each spread is one standard deviation over its ensemble of functionals, with the structures and densities held.", "It wasn't set against any competing phase."], "structure": {"cell": {"a": 9.403, "b": 5.473, "c": 4.422}, "sites": [["Be", "4c", 0.0925, 0.25, 0.4328], ["Al", "4a", 0, 0, 0], ["Al", "4c", 0.2726, 0.25, 0.9949], ["O", "4c", 0.0903, 0.25, 0.7868], ["O", "4c", 0.4333, 0.25, 0.241], ["O", "8d", 0.1632, 0.0157, 0.2568]], "relaxed_in": "r²SCAN", "starting_structure": "a measured one from the Crystallography Open Database"}, "values": {"formation_energy_in_BEEF-vdW_in_eV_per_atom": -2.96, "spread_of_the_formation_energy_over_BEEF-vdW's_ensemble_in_eV_per_atom": 0.366}, "notes_on_the_results": {"notes": ["The crystal was relaxed again in BEEF-vdW, and its volume grew by 3.5%.", "Formation energy: −2.960 eV per atom, with a spread of 0.366, from hcp Be (space group P6_3/mmc), fcc Al (space group Fm-3m) and O₂ molecules."], "on_the_method": {"uncertainty_of_the_calculation": {"formation energy": "0.37 eV per atom"}}}, "run_times": {"this_calculation": ["VASP, BEEF-vdW single point, 2 runs (28 atoms): 24 s (24 k-points, light settings) and 71 s (80 k-points) on 32 vCPUs (AMD EPYC).", "The learned potential PET-OMat, finite-difference Hessian to precondition DFT's relaxation (28 atoms): 11 s on 4 vCPUs (AMD EPYC).", "VASP, BEEF-vdW relaxation (28 atoms, 24 k-points, 4 steps): 1.8 min on 32 vCPUs (AMD EPYC).", "VASP, BEEF-vdW single point with its error ensemble (28 atoms, 80 k-points): 96 s on 32 vCPUs (AMD EPYC).", "VASP, BEEF-vdW single point with its error ensemble, 3 runs: from 12 s (2 atoms, 7,935 k-points) to 4.4 min (2 atoms, 1 k-point, spin-polarised) on 16 vCPUs (AMD EPYC), summing to 4.9 min.", "Together these used 4.0 vCPU-hours."]}}